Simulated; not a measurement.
{"formula": "TmRu4B4", "space_group": "I4_1/acd", "property": "Mössbauer parameters", "of": {"nucleus": "99Ru"}, "method": {"name": "r²SCAN", "program": "our DFT code", "known_error": "In our tests its isomer shifts missed 11 measured ones by 0.06 mm/s on average, of a range of 1.9."}, "notes": ["The parameters are for atoms at rest. Velocities are for the γ ray of 89.4 keV. The coupling is eQVzz, for the excited level's tabulated quadrupole moment Q of +231 mb (Stone, IAEA, INDC(NDS)-0833, 2021).", "The isomer shift is against Ru metal, from the density at the nucleus by a straight line that is fitted to the measured shifts of 11 sites. Four of those are complex ions, which we calculated in salts of our own choice. We haven't compared this nucleus's calculated couplings with measured ones. Any hyperfine field from the 4f moments of Tm is left out.", "Where the asymmetry is near 1, the signs and Vzz's axis say little.", "The remaining notes are on the crystal's structure and ground state.", "Tm is calculated as trivalent, with its 4f electrons held in the core, so their moment and levels are left out. Its PAW file is pslibrary's, regenerated with an added f projector that was set by agreement with VASP."], "caution": "The crystal's structure or ground state is in some doubt; see the notes after the results.", "structure": {"origin_choice": 2, "cell": {"a": 7.414, "c": 14.953}, "sites": [["Tm", "8b", 0, 0.25, 0.125], ["Ru", "32g", 0.1151, 0.1004, 0.4366], ["B", "32g", 0.1398, 0.0824, 0.2937]], "relaxed_in": "r²SCAN", "starting_structure": "a calculated one from the Materials Project"}, "values": {"sites": {"Ru": {"isomer_shift_mm_per_s": -0.21, "quadrupole_coupling_mm_per_s": -0.44, "Vzz_1e21_V_per_m2": -5.73, "asymmetry": 0.85, "Vzz_axis": "towards a neighbouring B"}}}, "ground_state": {"method": "r²SCAN", "program": "our DFT code", "energy_above_hull_meV_per_atom": 0, "magnetic_order_without_4f_moments": "none"}, "notes_on_the_results": {"notes": ["By Löwdin's projections, Ru's d orbitals hold 7.22 electrons, and dxy + dx²−y² − (dxz + dyz)/2 − dz² is +0.10, with z along the axis of Vzz. These counts move charge from anions to cations, so they compare only between sites with like neighbours, and to about 0.03 electron. A positive imbalance makes Vzz more positive, but uneven p orbitals, which aren't counted, often outweigh it.", "The remaining notes are on the crystal's structure and ground state.", "Learned potentials relaxed some other structures of this formula and put them higher, and DFT didn't calculate them, so one may still be lower."]}, "run_times": {"this_property": ["Our DFT code, r²SCAN single point with electric field gradients, 2 runs (36 atoms): 14 s (147 k-points) and 21 s (245 k-points) on 16 vCPUs (AMD EPYC).", "Our DFT code, r²SCAN single point (36 atoms, 245 k-points): 28 s on 16 vCPUs (AMD EPYC).", "Together these used 17 vCPU-minutes."]}}